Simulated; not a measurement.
{"formula": "Hg2SbF5", "space_group": "P1", "property": "effective masses", "method": {"name": "r²SCAN+rVV10 without spin–orbit coupling or phonons, as the bare bands' conductivity masses, averaged over each edge's carriers at 300 K", "program": "The DFT code and BoltzTraP2 26.3.1", "known_error": "In our tests against HSE06 with spin–orbit coupling, r²SCAN's mean masses were 8% off for the electrons of 12 semiconductors and 13% off for the holes of nine, which were mostly too light."}, "notes": ["A carrier's mass is the harmonic mean over directions.", "The distance to the next band is the least at one k-point, among the states within 0.1 eV of the edge.", "Spin–orbit coupling on its heavy atoms can change the masses markedly.", "Coordinates of k are in the reciprocal axes of the conventional cell.", "The remaining notes are on the crystal's structure and ground state.", "The gap of a halide in r²SCAN+rVV10 is typically 25 to 35% too narrow, by our tests."], "caution": "Some of these results are doubtful; see the notes after them.", "structure": {"cell": {"a": 4.952, "b": 4.986, "c": 5.628, "alpha": 91.25, "beta": 85.29, "gamma": 80.57}, "sites": [["Hg", "1a", 0, 0, 0], ["Hg", "1a", 0.2118, 0.3076, 0.7009], ["Sb", "1a", 0.5542, 0.5471, 0.4132], ["F", "1a", 0.3721, 0.9117, 0.3441], ["F", "1a", 0.473, 0.4236, 0.0993], ["F", "1a", 0.7364, 0.6966, 0.672], ["F", "1a", 0.8673, 0.6567, 0.2213], ["F", "1a", 0.8309, 0.2113, 0.4163]], "relaxed_in": "r²SCAN+rVV10", "starting_structure": "a calculated one from the Alexandria database"}, "values": {"electron_mass_mₑ": 1.4, "electron_masses_by_direction_mₑ": {"at 17° from [110]": 0.86, "at 19° from [1−10]": 1.8, "at 11° from the normal to the ab plane": 2.0}, "electron_density_of_states_mass_mₑ": 2.5, "effective_density_of_conduction_states_at_300_K_per_cm3": 9.9e+19, "conduction_bottom_at": "near k = (0.45, 0.46, −0.43)", "distance_to_the_next_conduction_band_eV": 2.02, "hole_mass_mₑ": 1.2, "hole_masses_by_direction_mₑ": {"at 12° from [11−1]": 0.63, "at 10° from [011]": 1.6, "at 14° from [1−10]": 5.4}, "hole_density_of_states_mass_mₑ": 2.7, "effective_density_of_valence_states_at_300_K_per_cm3": 1.1e+20, "valence_top_at": "zone-boundary point k = (0.5, 0.5, 0.5)", "distance_to_the_next_valence_band_eV": 1.04}, "ground_state": {"method": "r²SCAN+rVV10", "program": "dft", "energy_above_hull_meV_per_atom": 42, "magnetic_order": "none"}, "notes_on_the_results": {"notes": ["HSE06 puts the valence top at Γ, so the holes' masses may differ from these.", "The remaining notes are on the crystal's structure and ground state.", "The crystal's relaxation moved far from the starting structure."]}, "run_times": {"this_property": ["r²SCAN+rVV10 single point with band energies, 5 runs (8 atoms, 72 k-points): from 9 s (bands at 287 k-points) to 17 s (bands at 320 k-points) on 16 vCPUs, summing to 62 s.", "r²SCAN+rVV10 single point with band energies (8 atoms, 72 k-points, bands at 1 k-point): 12 s on 4 vCPUs (Intel Xeon).", "BoltzTraP2, band interpolation and Boltzmann transport (8 atoms, 2 bands, 729 irreducible k-points): 13 s on 4 vCPUs (AMD EPYC).", "Together these used 18 vCPU-minutes."]}}